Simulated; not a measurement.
{"formula": "IrCuZn2", "space_group": "Pmmn", "property": "optical response and colour of a metal", "method": {"name": "r²SCAN", "program": "dft", "known_error": "In our tests on 21 metals, its reflectance near 633 nm missed the measured one by 4 percentage points in the median, but by 19 to 28 in copper, TiN and AuAl₂, and in an earlier test by 38 in VN."}, "notes": ["The spectrum is that of independent particles, without local fields or spin–orbit coupling. The free electrons' damping isn't calculated, but taken as 0.1 eV. The transitions between bands are smeared by 0.1 eV, and their lifetimes, which would smooth peaks and dips, are left out.", "A reflectance is a flat surface's at normal incidence, and the colour is that of its mirror reflection in daylight. They and ε are means over polarisations. The film is free-standing and has that mean ε, and the sunlight is AM1.5G. The sphere is far smaller than the wavelength, and a value for a range is a mean over photon energy.", "r²SCAN puts the filled d bands of Cu too high, so any transitions from them begin too low, in a true metal by some tenths of an eV.", "The lowest plasmon is taken as the first energy at which ε₁ rises through zero with an ε₂ under 2, or under 5 if that zero is sharp. The strongest peak of energy loss can lie far higher. Over 8 eV ε₁ often grazes zero, so the plasmon can be many eV wide, and another zero could have counted. Its energy hasn't been tested against measurement."], "structure": {"origin_choice": 2, "cell": {"a": 4.294, "b": 5.414, "c": 4.508}, "sites": [["Ir", "2a", 0.25, 0.25, 0.1855], ["Cu", "2b", 0.25, 0.75, 0.1822], ["Zn", "4e", 0.25, 0.0004, 0.686]], "relaxed_in": "r²SCAN", "starting_structure": "a calculated one from the Open Quantum Materials Database"}, "values": {"unscreened_plasma_energy_of_free_electrons_eV": 5.62, "least_unscreened_plasma_energy_over_polarisations_eV": 4.95, "polarisation_of_plasmon_and_onset": "along a", "lowest_plasmon_eV": 16.79, "interband_onset_eV": null, "reflectance_percent": {"450 nm": 52, "550 nm": 61, "633 nm": 66, "650 nm": 67}, "permittivity_at_633_nm": {"ε1": -10, "ε2": 17}, "interband_ε2": {"0.5 eV": 77, "0.75 eV": 45, "1 eV": 39, "1.25 eV": 34, "1.5 eV": 25, "2 eV": 16, "3 eV": 9.9, "5 eV": 7.4}, "plasmonic_quality_−ε1/ε2_at_633_nm": 0.59, "colour_CIELAB": {"L*": 82, "a*": 1, "b*": 8, "C*": 8}, "sunlight_absorbed_by_an_opaque_piece_percent": 34, "daylight_through_a_10_nm_film_percent": 28, "width_of_hyperbolic_range_eV": 0.0, "absorption_of_a_small_sphere_in_water_um2_per_um3": {"400 to 700 nm": 20, "700 to 1350 nm": 4.1}, "mean_interband_ε2_from_800_to_2500_nm": 41}, "ground_state": {"method": "r²SCAN", "program": "dft", "energy_above_hull_meV_per_atom": 25, "magnetic_order": "none"}, "notes_on_the_results": {"notes": ["The free electrons' plasma energy is 5.62 eV (6.0 along a, 4.9 along b and 5.8 along c). The plasmon is given for light polarised along a, where the crystal conducts best. That polarisation's ε₁ first rises through zero at 4.28 eV, but with an ε₂ of 6.5 that is too damped to count as a plasmon. The lowest zero that is sharp, or has little loss, is the plasmon at 16.79 eV.", "Up to 8 eV, the mean ε₂ of the transitions between bands has a local peak of 78 at 0.5 eV. For light polarised along a, the ε₂ of the transitions between bands is already over 1 at 0.3 eV, the lowest energy that is looked at, so no onset is given. A clear window, in which it stays under 1 just above the plasmon, is looked for only where the plasmon lies under 5 eV.", "At 633 nm, by axis, ε is −14 + 14i along a, −5.7 + 18i along b and −11 + 20i along c. Depending on the polarisation, it reflects 72% along a, 59% along b and 66% along c, a contrast of 13 points.", "The absorption of a small sphere of it in water has no strong, clear peak between 0.5 and 5 eV, but rises to 61 μm² per μm³ by 5 eV. The sphere's plasmon needs ε₁ near −3.5 and a small ε₂.", "From 3.22 eV to 6.75 eV, ε₁ is negative for one polarisation and positive for another, and that is the widest of several such stretches. But to count as hyperbolic it has to be larger in size than ε₂ in both, and no such range is 0.05 eV wide. Within that stretch it comes nearest at 4.84 eV, where ε is −0.22 + 7.8i along a, 1.7 + 8.4i along b and −1.2 + 7.3i along c.", "The remaining notes are on the crystal's structure and ground state.", "The crystal lies 25 meV per atom above another structure of this formula, one from Alexandria in space group P4/mmm."]}, "run_times": {"this_property": ["r²SCAN single point with independent-particle optics (8 atoms, 588 k-points, 294-point k-mesh for the optics, 106 bands, k·p interpolation between the k-points): 91 s on 4 vCPUs (Intel Xeon)."]}}